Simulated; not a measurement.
{"material": "amorphous SiO₂/largely crystalline HfO₂ with an oxide layer of 75% Mg and 25% Zr", "family": "dipole layers between amorphous silica and largely crystalline hafnia", "design": {"dopant": "Zr", "codopant": "Mg", "share": 75}, "added_cations_1e14_per_cm2": {"Mg": 5.44, "Zr": 1.81}, "method": "Learned potentials made this structure. NEP89 quenched the two films, and PET-MAD relaxed them, and then, with every mass set to 25 u, melted the middle of the stack at 5000 K, held it at 3200 K for 4.5 ps, cooled it to 1400 K in 9 ps and then to 100 K, and relaxed it. r²SCAN at 500 eV (PAW, Γ point, dipole correction) then relaxed it for up to 12 steps, towards 0.12 eV/Å. Atoms tagged 0 stayed where the potentials put them, and those tagged 2 moved as one body. The undoped stacks' and crystalline oxides' values were calculated beforehand in the DFT code, with the same PAW files. A threshold shift is the vacuum step of a blank, which is the same stack with a layer of HfO₂, less this stack's.", "check_against_measurements": "This method missed its check: for six elements, differences between mean shifts were 0.32 V off, where 0.25 was allowed and predicting no change gives 0.44. That supports a large change's direction, and not its size. The other quantities are unchecked. No measured shift was compared for Zr.", "limits": "There is no silicon channel, gate metal or fixed charge, and the layer was put at the interface by hand. The potentials have no explicit long-range electrostatics. PET-MAD's energies favour large dipoles more than r²SCAN's do, so it probably exaggerates differences between layers. The slab's free faces can set its gap. The melt's height is fixed by an assumed volume for each oxide, which the added thickness mostly repeats.", "note": "This is one small glass. Its step scatters from glass to glass by 0.6 to 1.2 V, depending on the layer, so only the mean of many is a prediction. A state's shares are as the DFT code divides it among the atoms, and another division would give other shares.", "zero_of_the_shifts": "The blank only adds HfO₂ to HfO₂, which should shift nothing, yet its vacuum step lies 0.26 ± 0.05 V from that of the stack with no layer, for an unknown cause. So the zero of these shifts is unsure by about that much, and those from the blank were mostly more negative than the measured ones. This layer's mean shift is negative from the blank and positive from the stack with no layer, so the calculation doesn't show which way it moves a threshold.", "threshold_shift_of_all_cells_V": {"mean": -0.155, "standard_error": 0.074, "cells": 128, "mean_from_the_stack_with_no_layer": 0.11}, "r2SCAN": {"vacuum_step_hafnia_less_silica_eV": -1.597, "slab_gap_eV": 4.083, "highest_filled_state_shares": {"Si": 0.0, "O": 0.94, "Hf": 0.04, "Mg": 0.01, "Zr": 0.0}, "lowest_empty_state_shares": {"Si": 0.0, "O": 0.39, "Hf": 0.6, "Mg": 0.0, "Zr": 0.0}, "threshold_shift_V": 0.746, "largest_force_left_eV_per_angstrom": 0.065, "dopants": {"Mg": {"effective_coordination_number": 4.03, "oxygen_bond_angstrom": 1.995, "share_of_its_oxygens_on_Si": 0.59, "share_of_its_oxygens_on_Hf": 0.5}, "Zr": {"effective_coordination_number": 5.15, "oxygen_bond_angstrom": 2.044, "share_of_its_oxygens_on_Si": 0.3, "share_of_its_oxygens_on_Hf": 0.6}}, "Si_O_Si_bridges": 43, "oxygens_on_one_Si": 10, "O_O_bonds": 0}, "structure_from_the_learned_potentials": {"cell_angstrom": [10.5, 10.5, 28.0], "elements": "Si O Si O O O O O O Si O O O O Si Si O Si O Si O O O O Si O Si Si O O Si O O Si Si Si O O O Si O Si O O O Si Si Si Si O O O O O O O O O O O Si Si O O Si O O Si O O O O O O O Hf Hf O O Hf O O O Hf O O Hf O Hf O O Hf O Hf O O Hf Hf O O Hf O O Hf O O O O Hf Hf Hf O O O O O Hf O Hf O O O O O O O O Hf Hf O O O Hf Hf Hf O O O O O O Hf Hf O O O Mg O O O O Zr Mg Mg O O Zr Mg Mg Mg O O", "tags": "000101000011010100011110011110011111011001010010000110010001110111100011112121111121212121212111112212112121222211122122222112111221221212221222111111111111111111", "positions_angstrom": [[9.522, 5.212, 6.308], [1.116, 10.161, 7.518], [8.882, 2.516, 6.301], [1.848, 10.026, 12.228], [2.77, 6.05, 5.475], [10.27, 3.734, 14.201], [8.828, 3.955, 5.524], [6.67, 3.954, 8.874], [2.35, 8.626, 5.593], [1.227, 9.735, 5.928], [9.356, 5.477, 12.431], [7.529, 6.785, 11.082], [7.623, 1.512, 6.034], [4.577, 7.831, 10.292], [9.323, 7.994, 6.247], [3.396, 4.4, 9.032], [2.025, 3.406, 5.213], [4.542, 7.228, 8.758], [2.175, 1.933, 7.263], [2.858, 0.522, 11.241], [8.557, 1.131, 10.457], [0.753, 1.936, 9.353], [2.324, 2.036, 11.487], [5.944, 7.46, 7.94], [6.15, 8.318, 6.56], [4.292, 0.23, 11.773], [8.882, 5.932, 10.9], [0.058, 8.07, 9.249], [2.636, 0.279, 9.6], [8.635, 5.38, 7.675], [1.447, 2.0, 5.806], [7.365, 9.306, 10.313], [6.247, 2.301, 10.804], [7.387, 8.331, 11.596], [9.681, 3.824, 12.738], [1.322, 2.903, 10.559], [1.71, 0.561, 5.085], [4.234, 3.052, 9.336], [5.957, 8.388, 12.4], [3.375, 7.465, 6.043], [9.518, 6.581, 5.465], [7.561, 1.789, 11.566], [7.717, 8.217, 6.14], [4.342, 5.672, 9.25], [3.365, 7.484, 7.669], [2.111, 4.739, 6.189], [1.187, 9.618, 13.724], [8.258, 4.146, 8.65], [6.875, 0.624, 7.2], [3.033, 4.495, 7.484], [9.944, 7.774, 7.753], [7.131, 0.645, 12.644], [0.198, 3.429, 11.559], [5.924, 9.937, 6.652], [8.842, 2.826, 7.899], [9.909, 9.512, 9.701], [4.935, 7.755, 5.588], [0.576, 4.932, 6.687], [10.242, 9.147, 5.559], [1.566, 8.031, 9.696], [8.49, 10.244, 9.607], [5.781, 2.68, 9.304], [5.98, 1.523, 8.192], [9.94, 6.91, 10.25], [4.765, 7.282, 11.874], [8.79, 4.535, 10.111], [8.562, 8.663, 12.658], [1.67, 0.915, 8.416], [10.326, 1.927, 5.929], [8.086, 10.448, 8.045], [2.062, 4.23, 9.945], [3.407, 7.668, 12.689], [6.763, 6.168, 17.16], [3.53, 9.176, 17.614], [1.412, 4.698, 22.91], [1.765, 10.297, 17.198], [8.417, 6.143, 21.38], [0.046, 0.221, 14.053], [8.456, 8.684, 18.578], [9.994, 7.541, 18.753], [7.385, 3.54, 17.341], [4.945, 3.714, 18.555], [6.66, 2.307, 20.904], [10.324, 2.142, 18.641], [1.405, 2.254, 22.847], [5.395, 1.09, 14.891], [3.161, 3.55, 22.486], [10.111, 3.656, 17.115], [6.662, 3.557, 22.491], [1.519, 0.96, 19.131], [4.915, 9.948, 22.907], [3.241, 2.455, 18.693], [10.159, 7.55, 20.889], [3.022, 7.6, 18.703], [8.461, 1.538, 19.211], [1.381, 6.296, 19.258], [6.643, 2.509, 15.602], [4.973, 10.404, 16.561], [6.665, 10.277, 21.093], [8.418, 9.955, 22.904], [6.57, 2.351, 18.804], [3.165, 5.021, 21.095], [2.852, 6.358, 17.122], [6.842, 7.484, 18.79], [10.161, 10.276, 21.083], [2.854, 3.868, 17.123], [3.16, 2.3, 20.899], [1.117, 8.722, 18.29], [4.915, 0.891, 21.384], [10.165, 8.804, 22.473], [1.413, 0.888, 21.372], [10.154, 2.304, 20.893], [4.868, 1.223, 19.31], [5.033, 3.843, 15.498], [8.41, 6.215, 19.301], [8.413, 2.262, 22.856], [4.915, 6.139, 21.383], [8.329, 2.942, 12.411], [3.166, 8.802, 22.477], [6.675, 7.555, 20.898], [3.168, 7.548, 20.894], [3.167, 10.273, 21.086], [4.909, 4.7, 22.915], [3.31, 1.135, 17.079], [6.072, 8.734, 17.363], [1.414, 7.507, 22.842], [8.277, 6.729, 15.098], [1.229, 4.945, 17.683], [8.419, 5.098, 16.395], [8.424, 7.511, 22.855], [6.664, 5.027, 21.101], [0.22, 1.061, 16.924], [8.413, 0.895, 21.378], [1.414, 6.134, 21.376], [4.554, 5.054, 16.957], [4.908, 2.257, 22.86], [4.835, 6.671, 19.11], [4.92, 7.508, 22.853], [8.414, 4.705, 22.911], [10.164, 5.021, 21.09], [7.454, 4.284, 14.829], [6.67, 8.805, 22.483], [10.16, 3.551, 22.482], [1.416, 9.948, 22.897], [1.338, 3.511, 19.082], [10.142, 6.249, 17.156], [10.19, 2.291, 15.467], [5.236, 5.832, 12.318], [2.093, 9.495, 15.116], [6.397, 1.175, 17.206], [4.972, 9.09, 14.966], [6.537, 7.758, 15.634], [5.692, 5.049, 14.008], [5.313, 10.351, 13.306], [7.681, 9.371, 15.242], [8.393, 1.648, 15.078], [8.528, 10.478, 13.991], [1.85, 8.065, 11.579], [3.49, 7.845, 14.69], [9.486, 7.167, 13.637], [0.702, 8.096, 13.372], [4.901, 6.459, 15.278]]}, "structure_after_r2SCAN": {"cell_angstrom": [10.5, 10.5, 28.0], "elements": "Si O Si O O O O O O Si O O O O Si Si O Si O Si O O O O Si O Si Si O O Si O O Si Si Si O O O Si O Si O O O Si Si Si Si O O O O O O O O O O O Si Si O O Si O O Si O O O O O O O Hf Hf O O Hf O O O Hf O O Hf O Hf O O Hf O Hf O O Hf Hf O O Hf O O Hf O O O O Hf Hf Hf O O O O O Hf O Hf O O O O O O O O Hf Hf O O O Hf Hf Hf O O O O O O Hf Hf O O O Mg O O O O Zr Mg Mg O O Zr Mg Mg Mg O O", "tags": "000101000011010100011110011110011111011001010010000110010001110111100011112121111121212121212111112212112121222211122122222112111221221212221222111111111111111111", "positions_angstrom": [[9.522, 5.212, 6.308], [1.116, 10.161, 7.518], [8.882, 2.516, 6.301], [1.968, 10.041, 12.098], [2.77, 6.05, 5.475], [10.065, 3.903, 14.221], [8.828, 3.955, 5.524], [6.67, 3.954, 8.874], [2.35, 8.626, 5.593], [1.227, 9.735, 5.928], [9.38, 5.498, 12.313], [7.553, 6.752, 10.875], [7.623, 1.512, 6.034], [4.552, 7.881, 10.253], [9.323, 7.994, 6.247], [3.386, 4.409, 9.032], [2.025, 3.406, 5.213], [4.542, 7.228, 8.758], [2.175, 1.933, 7.263], [2.972, 0.533, 11.131], [8.562, 1.125, 10.389], [0.771, 1.919, 9.396], [2.443, 2.041, 11.44], [5.944, 7.46, 7.94], [6.15, 8.318, 6.56], [4.414, 0.201, 11.59], [8.932, 5.933, 10.784], [0.09, 8.091, 9.215], [2.706, 0.294, 9.516], [8.635, 5.38, 7.675], [1.447, 2.0, 5.806], [7.311, 9.303, 10.235], [6.235, 2.32, 10.786], [7.387, 8.267, 11.461], [9.631, 3.874, 12.675], [1.366, 2.893, 10.587], [1.71, 0.561, 5.085], [4.224, 3.06, 9.315], [5.999, 8.259, 12.339], [3.375, 7.465, 6.043], [9.518, 6.581, 5.465], [7.566, 1.781, 11.482], [7.717, 8.217, 6.14], [4.328, 5.681, 9.255], [3.365, 7.484, 7.669], [2.111, 4.739, 6.189], [1.249, 9.675, 13.554], [8.258, 4.146, 8.65], [6.875, 0.624, 7.2], [3.033, 4.495, 7.484], [9.944, 7.774, 7.753], [7.152, 0.617, 12.533], [0.305, 3.386, 11.689], [5.924, 9.937, 6.652], [8.842, 2.826, 7.899], [9.901, 9.493, 9.718], [4.935, 7.755, 5.588], [0.576, 4.932, 6.687], [10.242, 9.147, 5.559], [1.608, 8.085, 9.604], [8.483, 10.22, 9.584], [5.768, 2.686, 9.286], [5.98, 1.523, 8.192], [10.038, 6.898, 10.215], [4.747, 7.226, 11.78], [8.889, 4.498, 10.072], [8.595, 8.627, 12.465], [1.67, 0.915, 8.416], [10.326, 1.927, 5.929], [8.086, 10.448, 8.045], [2.052, 4.239, 9.952], [3.41, 7.593, 12.62], [6.808, 6.058, 16.768], [3.553, 9.149, 17.383], [1.432, 4.591, 22.51], [1.781, 10.247, 16.963], [8.437, 6.036, 20.979], [0.123, 0.311, 13.835], [8.472, 8.534, 18.124], [10.006, 7.41, 18.333], [7.423, 3.466, 16.946], [4.99, 3.624, 18.202], [6.68, 2.201, 20.504], [10.336, 2.062, 18.293], [1.426, 2.148, 22.447], [5.33, 1.021, 14.632], [3.181, 3.444, 22.086], [10.127, 3.55, 16.829], [6.682, 3.451, 22.09], [1.531, 0.865, 18.795], [4.935, 9.842, 22.506], [3.291, 2.411, 18.323], [10.179, 7.443, 20.488], [3.021, 7.508, 18.318], [8.481, 1.433, 18.838], [1.409, 6.171, 18.857], [6.617, 2.424, 15.251], [4.989, 10.33, 16.312], [6.685, 10.17, 20.693], [8.438, 9.848, 22.504], [6.615, 2.273, 18.412], [3.185, 4.915, 20.694], [2.868, 6.378, 16.653], [6.866, 7.335, 18.391], [10.182, 10.17, 20.682], [2.902, 3.854, 16.785], [3.18, 2.194, 20.498], [1.139, 8.605, 17.965], [4.935, 0.785, 20.984], [10.185, 8.697, 22.072], [1.433, 0.782, 20.971], [10.174, 2.197, 20.492], [4.906, 1.118, 18.907], [5.026, 3.759, 15.218], [8.454, 6.089, 18.916], [8.433, 2.155, 22.456], [4.935, 6.033, 20.983], [8.358, 2.941, 12.276], [3.187, 8.696, 22.076], [6.695, 7.449, 20.497], [3.189, 7.442, 20.494], [3.187, 10.166, 20.686], [4.929, 4.594, 22.514], [3.308, 1.097, 16.748], [6.054, 8.613, 17.052], [1.435, 7.4, 22.442], [8.289, 6.673, 14.765], [1.239, 4.841, 17.299], [8.494, 4.935, 15.897], [8.445, 7.405, 22.454], [6.684, 4.921, 20.7], [0.21, 0.947, 16.615], [8.433, 0.789, 20.978], [1.434, 6.028, 20.975], [4.607, 5.032, 16.636], [4.928, 2.151, 22.46], [4.831, 6.504, 18.682], [4.94, 7.401, 22.452], [8.434, 4.599, 22.511], [10.184, 4.915, 20.69], [7.369, 4.212, 14.414], [6.69, 8.698, 22.082], [10.181, 3.445, 22.082], [1.436, 9.842, 22.497], [1.384, 3.413, 18.71], [10.19, 6.157, 16.72], [10.243, 2.176, 15.168], [5.201, 5.739, 12.042], [2.112, 9.492, 14.942], [6.465, 1.08, 16.85], [4.93, 9.007, 14.746], [6.548, 7.672, 15.295], [5.62, 4.936, 13.705], [5.344, 10.239, 13.141], [7.65, 9.35, 14.997], [8.426, 1.618, 14.796], [8.592, 10.417, 13.79], [1.918, 8.08, 11.469], [3.436, 7.726, 14.635], [9.569, 7.189, 13.445], [0.716, 8.174, 13.195], [4.935, 6.37, 14.958]]}, "run_times": ["melt and quench of 2 cells with the learned potential PET-MAD, 64 runs (162 atoms): 2,016 to 4,498 s each on 4 vCPUs (AMD EPYC, Intel Xeon).", "r²SCAN relaxation, 128 runs (162 atoms): 100 to 1,011 s each on 16 vCPUs (AMD EPYC, Intel Xeon).", "HSE06 single point, 4 runs (162 atoms): 415 to 846 s each on 16 vCPUs (AMD EPYC, Intel Xeon)."]}